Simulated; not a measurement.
{"formula": "C8H12N6NiO6", "space_group": "P2_1/c", "property": "electric field gradients and quadrupole couplings", "method": {"name": "r²SCAN+rVV10", "program": "our DFT code", "known_error": "In our tests on 74 crystals, none a known magnet or with a U, 83 quadrupole couplings lay typically 10% from the measured ones, but small ones can be far off, and in four salts with nearly degenerate d orbitals Fe's Mössbauer splittings were mostly 1.6 to 3 times too large."}, "notes": ["The gradients are for atoms at rest. Vzz is the tensor's principal value of largest size. A coupling is the size of eQVzz/h, for the isotope's tabulated quadrupole moment Q (Stone, IAEA, INDC(NDS)-0833, 2021). A site's number counts its element's sites in the structure's order.", "The gradient at Ni is less sure than the known error says. In our repeats of gradients over 0.3 × 10²¹ V/m² that passed our other checks, our DFT code's and VASP's sizes differed by over a quarter at 17 of 48 sites of Ni and 12 of 44 of Ir, against 4% of all others.", "The gradients are those of the magnetic state, whose order, uneven filling of the orbitals or slight distortion can give a site a gradient or an asymmetry that the structure's symmetry forbids. Where it makes a site's atoms differ, the largest is given. An NQR line leaves out the hyperfine field of that order, which would split it.", "Our tests had no ²H, and no ¹⁴N in a molecule. Where water or a CH₃, NH₃ or NH₄ group turns, a measured coupling is an average, and can be far smaller.", "The remaining notes are on the crystal's structure and ground state.", "Without a U, the gap in r²SCAN+rVV10 of a compound with moments on an open d shell can be several times too narrow.", "r²SCAN+rVV10 can choose the wrong magnetic order, or give one to a crystal that really has none."], "caution": "Some of these results are doubtful; see the notes after them.", "values": {"sites": {"Ni": {"Vzz_1e21_V_per_m2": -4.12, "asymmetry": 0.05, "isotope": "61Ni", "quadrupole_coupling_size_MHz": 16.1, "highest_NQR_line_MHz": 8.06}, "C1": {"Vzz_1e21_V_per_m2": -2.12, "asymmetry": 0.46}, "C2": {"Vzz_1e21_V_per_m2": -2.55, "asymmetry": 0.3}, "C3": {"Vzz_1e21_V_per_m2": 3.62, "asymmetry": 0.2}, "C4": {"Vzz_1e21_V_per_m2": 3.73, "asymmetry": 0.26}, "O1": {"Vzz_1e21_V_per_m2": -12.4, "asymmetry": 0.79, "isotope": "17O", "quadrupole_coupling_size_MHz": 7.7, "highest_NQR_line_MHz": 2.11}, "O2": {"Vzz_1e21_V_per_m2": -10.9, "asymmetry": 0.85, "isotope": "17O", "quadrupole_coupling_size_MHz": 6.75, "highest_NQR_line_MHz": 1.83}, "O3": {"Vzz_1e21_V_per_m2": -12.7, "asymmetry": 0.49, "isotope": "17O", "quadrupole_coupling_size_MHz": 7.86, "highest_NQR_line_MHz": 2.26}, "N1": {"Vzz_1e21_V_per_m2": -5.71, "asymmetry": 0.34, "Vzz_axis": "at 51° to its shortest bond (to C)", "isotope": "14N", "quadrupole_coupling_size_MHz": 2.82, "highest_NQR_line_MHz": 2.36}, "N2": {"Vzz_1e21_V_per_m2": -8.3, "asymmetry": 0.89, "Vzz_axis": "at 33° to its shortest bond (to C)", "isotope": "14N", "quadrupole_coupling_size_MHz": 4.1, "highest_NQR_line_MHz": 4.0}, "N3": {"Vzz_1e21_V_per_m2": -5.92, "asymmetry": 0.72, "Vzz_axis": "at 87° to its shortest bond (to C)", "isotope": "14N", "quadrupole_coupling_size_MHz": 2.92, "highest_NQR_line_MHz": 2.72}, "H1": {"Vzz_1e21_V_per_m2": 2.88, "asymmetry": 0.08, "isotope": "2H", "quadrupole_coupling_size_MHz": 0.199, "highest_NQR_line_MHz": 0.153}, "H2": {"Vzz_1e21_V_per_m2": 3.37, "asymmetry": 0.12, "isotope": "2H", "quadrupole_coupling_size_MHz": 0.233, "highest_NQR_line_MHz": 0.181}, "H3": {"Vzz_1e21_V_per_m2": 3.22, "asymmetry": 0.11, "isotope": "2H", "quadrupole_coupling_size_MHz": 0.223, "highest_NQR_line_MHz": 0.173}, "H4": {"Vzz_1e21_V_per_m2": 2.63, "asymmetry": 0.09, "isotope": "2H", "quadrupole_coupling_size_MHz": 0.182, "highest_NQR_line_MHz": 0.141}, "H5": {"Vzz_1e21_V_per_m2": 2.54, "asymmetry": 0.08, "isotope": "2H", "quadrupole_coupling_size_MHz": 0.175, "highest_NQR_line_MHz": 0.135}, "H6": {"Vzz_1e21_V_per_m2": 2.69, "asymmetry": 0.09, "isotope": "2H", "quadrupole_coupling_size_MHz": 0.186, "highest_NQR_line_MHz": 0.144}}}, "structure": {"cell": {"a": 7.614, "b": 12.512, "c": 7.662, "beta": 118.91}, "sites": [["Ni", "2a", 0, 0, 0], ["C", "4e", 0.0181, 0.2432, 0.0893], ["C", "4e", 0.2617, 0.1903, 0.0521], ["C", "4e", 0.4101, 0.6004, 0.7207], ["C", "4e", 0.4212, 0.1332, 0.5739], ["O", "4e", 0.0968, 0.5219, 0.2917], ["O", "4e", 0.2697, 0.5515, 0.7293], ["O", "4e", 0.4225, 0.6229, 0.5679], ["N", "4e", 0.1001, 0.1544, 0.0566], ["N", "4e", 0.1199, 0.1688, 0.6038], ["N", "4e", 0.2742, 0.2041, 0.5789], ["H", "4e", 0.1163, 0.7425, 0.3967], ["H", "4e", 0.1076, 0.0404, 0.7197], ["H", "4e", 0.2304, 0.5544, 0.3702], ["H", "4e", 0.3662, 0.1451, 0.0234], ["H", "4e", 0.3447, 0.0621, 0.4873], ["H", "4e", 0.4873, 0.1747, 0.4945]], "relaxed_in": "r²SCAN+rVV10", "starting_structure": "a measured one from the Crystallography Open Database"}, "ground_state": {"method": "r²SCAN+rVV10", "program": "our DFT code", "energy_above_hull_meV_per_atom": 175, "magnetic_order": "antiferromagnetic", "kind_of_order_is_decided_in_this_method": false}, "notes_on_the_results": {"notes": ["By Löwdin's projections, N1's p orbital along the axis of Vzz holds 1.53 electrons, and the two across it 1.22 each on average; N2's p orbital along the axis of Vzz holds 1.51 electrons, and the two across it 1.13 each on average; N3's p orbital along the axis of Vzz holds 1.45 electrons, and the two across it 1.14 each on average. These counts move charge from anions to cations, so they compare only between sites with like neighbours, and to about 0.03 electron. In our tests such counts followed large changes of a gradient, but not always those of about 10%.", "Where the asymmetry is near 1, Vzz's sign and axis say little.", "The remaining notes are on the crystal's structure and ground state.", "The magnetic order is undecided, since the lowest states are too close to rank with confidence. The spins lie 7.3 Å or more apart and hardly couple, so they would be paramagnetic at all but the lowest temperatures.", "The gap depends on the order: in r²SCAN+rVV10 and on the same k-points, another state, with a net moment of 2.0 μB per formula unit, has a gap that is 0.07 eV narrower."]}, "run_times": {"this_property": ["Our DFT code, r²SCAN+rVV10 single point with electric field gradients (66 atoms, 60 k-points, spin-polarised): 91 s on 16 vCPUs (AMD EPYC).", "Our DFT code, r²SCAN+rVV10 single point (66 atoms, 60 k-points, spin-polarised): 2.1 min on 16 vCPUs (AMD EPYC).", "Together these used 58 vCPU-minutes."]}}